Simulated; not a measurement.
{"material": "Hf₅Si₃ on diamond(111)", "family": "contacts to diamond", "design": {"semiconductor": "diamond", "face": "(111)", "contact": "Hf5Si3", "termination": null}, "name": "Hf₅Si₃ on diamond(111)", "semiconductor": "diamond", "semiconductor_face": "(111)", "contact": "Hf5Si3", "contact_structure": "Mn₅Si₃ type", "contact_space_group": "P6_3/mcm", "spin": "none, so any magnetic order is left out", "terminating_element": null, "segregated_element": null, "method": "Periodic cells of alternating semiconductor and contact, each with two interfaces and its own orientation of the contact, which takes the strain. The learned potential PET-MAD chose each cell's endings and arrangement. Our DFT code then relaxed all but the semiconductor's middle in r²SCAN (PAW, 480 eV). A barrier joins r²SCAN's Fermi level to the bulk's HSE06 band edges through the electrostatic potential in that middle, with spin–orbit coupling in the valence edge. It and the interface energy are means of the cell's two interfaces. The interface energy is against the bulk semiconductor and the strained contact, whose strain energy is the learned potential's, at the chemical potentials given, which are in the middle of any range that is left free, and against the pure element for any added atoms. That with no reservoir has each cell at the potentials that favour it least, of those that the two crystals allow. A relaxation has settled once its forces are under 0.12 eV/Å and the next step promises under 0.03 eV, or once they are under 0.35 eV/Å and two steps have gained under 0.03 eV.", "check_against_measurements": {"summary": "This method failed its comparison with measurements on such contacts. Against published hole barriers of 38 contacts on bare or terminated diamond, it was 0.62 eV off (root mean square), and 0.31 eV too high on average. The difference between two contacts or terminations was 0.66 eV off, which ties with the 0.67 eV of predicting none. Compounds and interface energies are unchecked. That comparison came before terminated faces were made to keep their order, and a rerun of most of those cases was no better. The calculated gap is 5.30 eV, against a measured 5.47 (as quoted by Baumann and Nemanich, Journal of Applied Physics 83, 2072, 1998). So these values are this method's, and aren't known to be a real contact's.", "properties": {}}, "notes": ["with one cell, the barrier is that of the arrangement found, and another search could give a different one", "every interface is clean and at 0 K; the search lets the outer 3 to 4 Å of each crystal mix, which for a reactive metal can take up most or all of the contact, as that may be only 11 Å thick", "the search is short and can miss the lowest arrangement, and the barriers have no image lowering or band bending", "the k-mesh is shifted to leave out the zone's centre, so states at a band's very edge aren't sampled; a negative barrier means that the Fermi level lies in the band, and its size is rough", "VASP supplied the band edges' small steps from the k-mesh to the true extrema, and the spin–orbit shift"], "electron_barrier_eV": 4.14, "hole_barrier_eV": 1.16, "hse06_band_gap_eV": 5.3, "interface_energy_J_per_m2": 3.49, "interface_energy_with_no_reservoir_J_per_m2": 3.69, "values_are": "means over the cells", "cells_without_a_result": 0, "barrier_standard_error_eV": 0.14, "barrier_standard_error_is": "from the 0.14 eV by which such a contact's cells usually scatter", "chemical_potentials_against_the_elements_eV": {"C": 0.0, "Hf": -0.63, "Si": -1.05}, "cells": [{"contact_face": "(0001)", "contact_strains_percent": [-3.9, -3.9], "area_angstrom2": 49.4, "formula": "C163Hf28Si18", "electron_barrier_eV": 4.14, "hole_barrier_eV": 1.16, "interface_energy_J_per_m2": 3.49, "k_mesh": [4, 4, 1], "largest_force_eV_per_angstrom": 0.272, "relaxation_settled": true, "thickest_mixed_layer_angstrom": 0.0, "contact_atoms": 46, "contact_atoms_over_3.6_angstrom_from_the_semiconductors": 30, "structure_from_the_learned_potential": {"lattice_angstrom": [[7.553, 0.0, 0.0], [-3.777, 6.541, 0.0], [2.859, 0.804, 34.777]], "species": ["Hf", "Hf", "Hf", "Si", "Si", "Si", "Hf", "Hf", "Hf", "Hf", "Si", "Hf", "Si", "Si", "C", "C", "C", "C", "C", "C", "C", "C", "C", "C", "C", "C", "C", "C", "C", "C", "C", "C", "C", "C", "C", "C", "C", "C", "C", "C", "C", "C", "C", "C", "C", "C", "C", "C", "C", "C", "C", "C", "C", "C", "C", "C", "C", "C", "C", "C", "C", "C", "C", "C", "C", "C", "C", "C", "C", "C", "C", "C", "C", "C", "C", "C", "C", "C", "C", "C", "C", "C", "C", "C", "C", "C", "C", "C", "C", "C", "C", "C", "C", "C", "C", "C", "C", "C", "C", "C", "C", "C", "C", "C", "C", "C", "C", "C", "C", "C", "C", "C", "C", "C", "C", "C", "C", "C", "C", "C", "C", "C", "C", "C", "C", "C", "C", "C", "C", "C", "C", "C", "C", "C", "C", "C", "C", "C", "C", "C", "C", "C", "C", "C", "C", "C", "C", "C", "C", "C", "C", "C", "C", "C", "C", "C", "C", "C", "C", "C", "C", "C", "C", "C", "C", "C", "C", "C", "C", "C", "C", "C", "C", "C", "C", "C", "C", "Si", "Hf", "Si", "Si", "Hf", "Hf", "Hf", "Hf", "Si", "Hf", "Si", "Si", "Hf", "Hf", "Hf", "Hf", "Hf", "Si", "Si", "Hf", "Si", "Hf", "Hf", "Hf", "Si", "Si", "Hf", "Hf", "Si", "Hf", "Hf", "Hf"], "cartesian_positions_angstrom": [[-1.065, 5.379, -13.227], [5.499, 0.452, -13.191], [2.713, 2.062, -13.178], [1.361, 4.39, -13.143], [0.639, 0.442, -13.125], [5.142, 3.048, -13.074], [-0.103, 2.622, -11.63], [3.603, 4.814, -11.628], [1.822, 0.359, -10.504], [0.666, 5.396, -10.512], [-1.689, 4.298, -10.503], [4.582, 2.007, -10.44], [6.655, 0.448, -10.447], [2.142, 3.051, -10.423], [3.77, 0.701, -8.542], [-1.251, 5.07, -8.519], [6.306, 0.721, -8.494], [2.53, 2.893, -8.475], [5.05, 2.913, -8.452], [3.785, 5.092, -8.436], [0.01, 2.91, -8.424], [1.251, 0.736, -8.423], [1.289, 5.07, -8.433], [5.037, 1.442, -8.021], [0.017, 5.8, -8.012], [-2.517, 5.812, -8.007], [3.792, 3.64, -8.01], [-1.251, 3.616, -7.998], [0.006, 1.462, -7.996], [2.533, 5.803, -7.981], [2.521, 1.434, -7.973], [1.267, 3.626, -7.966], [5.036, 1.446, -6.434], [-0.001, 5.812, -6.428], [-1.262, 3.636, -6.418], [3.781, 3.642, -6.418], [2.529, 1.447, -6.414], [-0.005, 1.454, -6.415], [-2.511, 5.8, -6.407], [2.532, 5.812, -6.414], [1.273, 3.624, -6.404], [5.04, -0.007, -5.922], [3.785, 2.181, -5.918], [0.002, 4.356, -5.911], [6.295, 2.177, -5.91], [0.006, -0.001, -5.908], [2.522, -0.004, -5.904], [1.261, 2.174, -5.904], [5.037, 4.353, -5.9], [2.526, 4.36, -5.9], [5.044, -0.007, -4.372], [0.003, 4.355, -4.358], [3.783, 2.179, -4.365], [0.004, -0.004, -4.361], [1.264, 2.175, -4.36], [6.291, 2.178, -4.364], [-1.259, 6.535, -4.361], [2.524, 4.358, -4.363], [-2.515, 4.355, -4.361], [5.042, 2.904, -3.846], [3.781, 5.081, -3.848], [6.296, 0.728, -3.852], [0.0, 2.898, -3.851], [-1.256, 5.084, -3.845], [1.264, 0.723, -3.843], [2.524, 2.907, -3.85], [1.267, 5.083, -3.848], [3.783, 0.719, -3.852], [5.036, 2.907, -2.313], [3.777, 5.088, -2.313], [6.294, 0.727, -2.313], [0.0, 2.907, -2.313], [-1.259, 5.088, -2.313], [1.259, 0.727, -2.313], [2.518, 2.907, -2.313], [1.259, 5.088, -2.313], [3.777, 0.727, -2.313], [-1.259, 3.634, -1.799], [-2.518, 5.814, -1.799], [0.0, 1.454, -1.799], [1.259, 3.634, -1.799], [0.0, 5.814, -1.799], [2.518, 1.454, -1.799], [3.777, 3.634, -1.799], [2.518, 5.814, -1.799], [5.036, 1.454, -1.799], [-1.259, 3.634, -0.257], [-2.518, 5.814, -0.257], [0.0, 1.454, -0.257], [1.259, 3.634, -0.257], [0.0, 5.814, -0.257], [2.518, 1.454, -0.257], [3.777, 3.634, -0.257], [2.518, 5.814, -0.257], [5.036, 1.454, -0.257], [0.0, 4.361, 0.257], [-1.259, 6.541, 0.257], [1.259, 2.18, 0.257], [2.518, 4.361, 0.257], [1.259, 6.541, 0.257], [3.777, 2.18, 0.257], [5.036, 4.361, 0.257], [0.0, 0.0, 0.257], [-1.259, 2.18, 0.257], [0.0, 4.361, 1.799], [-1.259, 6.541, 1.799], [1.259, 2.18, 1.799], [2.518, 4.361, 1.799], [1.259, 6.541, 1.799], [3.777, 2.18, 1.799], [5.036, 4.361, 1.799], [0.0, 0.0, 1.799], [-1.259, 2.18, 1.799], [1.259, 5.088, 2.313], [3.777, 0.727, 2.313], [2.518, 2.907, 2.313], [3.777, 5.088, 2.313], [6.294, 0.727, 2.313], [5.036, 2.907, 2.313], [-1.259, 5.088, 2.313], [1.259, 0.727, 2.313], [0.0, 2.907, 2.313], [1.263, 5.088, 3.85], [3.78, 0.731, 3.857], [2.518, 2.905, 3.852], [3.777, 5.093, 3.848], [6.296, 0.727, 3.853], [5.035, 2.906, 3.846], [-1.255, 5.089, 3.849], [1.257, 0.73, 3.842], [0.002, 2.908, 3.85], [3.776, 3.636, 4.354], [1.259, 3.634, 4.364], [-1.258, 3.633, 4.361], [2.513, 1.449, 4.363], [0.006, 5.814, 4.367], [2.517, 5.812, 4.362], [-2.514, 5.82, 4.352], [0.004, 1.457, 4.357], [5.04, 1.456, 4.364], [3.774, 3.63, 5.89], [-1.258, 3.631, 5.903], [1.261, 3.635, 5.909], [-2.519, 5.818, 5.894], [2.52, 1.451, 5.903], [0.003, 5.815, 5.916], [-0.001, 1.456, 5.899], [2.519, 5.816, 5.908], [5.037, 1.458, 5.912], [5.023, 4.362, 6.389], [7.547, 0.003, 6.416], [-1.249, 6.542, 6.42], [1.257, 2.182, 6.405], [3.772, 2.175, 6.409], [0.004, 4.356, 6.411], [-1.254, 2.182, 6.413], [2.527, 4.358, 6.416], [5.044, 0.011, 6.428], [5.016, 4.348, 7.911], [0.013, 0.011, 7.967], [0.018, 4.357, 7.961], [-1.257, 6.545, 7.986], [3.772, 2.184, 7.976], [6.286, 2.191, 7.997], [1.269, 2.172, 8.01], [5.042, 0.012, 8.024], [2.52, 4.35, 8.021], [5.013, 2.915, 8.422], [1.271, 0.71, 8.433], [2.519, 2.897, 8.443], [3.792, 5.102, 8.455], [-1.273, 5.058, 8.457], [1.257, 5.08, 8.468], [3.774, 0.733, 8.5], [0.009, 2.912, 8.49], [6.319, 0.753, 8.52], [-1.349, 4.861, 9.915], [4.232, 5.092, 10.423], [1.754, 6.146, 10.451], [3.49, 1.18, 10.476], [0.459, 3.9, 10.529], [0.786, 1.317, 10.497], [5.678, 2.733, 10.544], [2.754, 3.374, 11.681], [-1.082, 5.594, 11.816], [1.238, 5.146, 13.138], [3.655, 6.142, 13.172], [4.989, 3.8, 13.21], [1.931, 1.248, 13.207], [-0.138, 2.836, 13.269], [4.639, 1.204, 13.282], [-1.038, 5.591, 14.626], [2.707, 3.416, 14.608], [1.78, 6.144, 16.028], [3.528, 1.238, 16.018], [0.431, 3.809, 16.047], [0.83, 1.235, 16.008], [4.206, 5.201, 15.997], [5.55, 2.877, 16.044], [-1.07, 5.605, 17.425], [2.73, 3.418, 17.425], [5.012, 3.815, 18.844], [1.234, 5.211, 18.806], [3.667, 6.145, 18.814], [4.6, 1.244, 18.83], [1.913, 1.244, 18.834], [-0.112, 2.878, 18.831], [-1.044, 5.603, 20.238], [2.708, 3.431, 20.239]]}, "structure_relaxed_in_r2scan": {"lattice_angstrom": [[7.553, 0.0, 0.0], [-3.777, 6.541, 0.0], [2.71, 0.372, 34.851]], "species": ["Hf", "Hf", "Hf", "Si", "Si", "Si", "Hf", "Hf", "Hf", "Hf", "Si", "Hf", "Si", "Si", "C", "C", "C", "C", "C", "C", "C", "C", "C", "C", "C", "C", "C", "C", "C", "C", "C", "C", "C", "C", "C", "C", "C", "C", "C", "C", "C", "C", "C", "C", "C", "C", "C", "C", "C", "C", "C", "C", "C", "C", "C", "C", "C", "C", "C", "C", "C", "C", "C", "C", "C", "C", "C", "C", "C", "C", "C", "C", "C", "C", "C", "C", "C", "C", "C", "C", "C", "C", "C", "C", "C", "C", "C", "C", "C", "C", "C", "C", "C", "C", "C", "C", "C", "C", "C", "C", "C", "C", "C", "C", "C", "C", "C", "C", "C", "C", "C", "C", "C", "C", "C", "C", "C", "C", "C", "C", "C", "C", "C", "C", "C", "C", "C", "C", "C", "C", "C", "C", "C", "C", "C", "C", "C", "C", "C", "C", "C", "C", "C", "C", "C", "C", "C", "C", "C", "C", "C", "C", "C", "C", "C", "C", "C", "C", "C", "C", "C", "C", "C", "C", "C", "C", "C", "C", "C", "C", "C", "C", "C", "C", "C", "C", "C", "Si", "Hf", "Si", "Si", "Hf", "Hf", "Hf", "Hf", "Si", "Hf", "Si", "Si", "Hf", "Hf", "Hf", "Hf", "Hf", "Si", "Si", "Hf", "Si", "Hf", "Hf", "Hf", "Si", "Si", "Hf", "Hf", "Si", "Hf", "Hf", "Hf"], "cartesian_positions_angstrom": [[-0.931, 5.65, -13.188], [5.651, 0.717, -13.238], [2.829, 2.347, -13.235], [1.49, 4.677, -13.202], [0.79, 0.717, -13.193], [5.262, 3.302, -13.2], [-0.009, 2.906, -11.659], [3.782, 5.073, -11.669], [1.944, 0.75, -10.566], [0.887, 5.666, -10.566], [-1.53, 4.635, -10.421], [4.713, 2.288, -10.57], [6.82, 0.709, -10.444], [2.258, 3.363, -10.444], [3.776, 0.724, -8.544], [-1.26, 5.077, -8.478], [6.302, 0.724, -8.482], [2.512, 2.908, -8.482], [5.045, 2.919, -8.459], [3.776, 5.083, -8.388], [-0.003, 2.904, -8.41], [1.239, 0.721, -8.457], [1.27, 5.067, -8.458], [5.034, 1.453, -8.006], [0.006, 5.811, -8.003], [-2.528, 5.811, -7.993], [3.783, 3.637, -7.998], [-1.255, 3.624, -7.99], [0.002, 1.458, -7.993], [2.521, 5.802, -7.999], [2.514, 1.448, -8.005], [1.249, 3.628, -7.994], [5.03, 1.445, -6.43], [-0.007, 5.824, -6.428], [-1.25, 3.639, -6.415], [3.769, 3.635, -6.414], [2.529, 1.455, -6.43], [-0.012, 1.458, -6.416], [-2.519, 5.806, -6.412], [2.525, 5.818, -6.413], [1.259, 3.623, -6.417], [5.033, -0.002, -5.921], [3.78, 2.18, -5.915], [0.005, 4.366, -5.916], [6.286, 2.182, -5.914], [0.002, 0.002, -5.912], [2.515, 0.005, -5.918], [1.259, 2.173, -5.918], [5.034, 4.356, -5.915], [2.514, 4.362, -5.914], [5.034, -0.0, -4.371], [0.001, 4.365, -4.368], [3.777, 2.18, -4.366], [-0.0, 0.002, -4.366], [1.258, 2.178, -4.369], [6.293, 2.179, -4.366], [-1.258, 6.541, -4.368], [2.517, 4.361, -4.366], [-2.519, 4.361, -4.368], [5.036, 2.908, -3.856], [3.776, 5.089, -3.855], [6.292, 0.725, -3.856], [-0.0, 2.91, -3.858], [-1.26, 5.088, -3.856], [1.26, 0.726, -3.856], [2.516, 2.907, -3.856], [1.26, 5.089, -3.856], [3.776, 0.727, -3.856], [5.036, 2.907, -2.313], [3.777, 5.088, -2.313], [6.294, 0.727, -2.313], [0.0, 2.907, -2.313], [-1.259, 5.088, -2.313], [1.259, 0.727, -2.313], [2.518, 2.907, -2.313], [1.259, 5.088, -2.313], [3.777, 0.727, -2.313], [-1.259, 3.634, -1.799], [-2.518, 5.814, -1.799], [0.0, 1.454, -1.799], [1.259, 3.634, -1.799], [0.0, 5.814, -1.799], [2.518, 1.454, -1.799], [3.777, 3.634, -1.799], [2.518, 5.814, -1.799], [5.036, 1.454, -1.799], [-1.259, 3.634, -0.257], [-2.518, 5.814, -0.257], [0.0, 1.454, -0.257], [1.259, 3.634, -0.257], [0.0, 5.814, -0.257], [2.518, 1.454, -0.257], [3.777, 3.634, -0.257], [2.518, 5.814, -0.257], [5.036, 1.454, -0.257], [0.0, 4.361, 0.257], [-1.259, 6.541, 0.257], [1.259, 2.18, 0.257], [2.518, 4.361, 0.257], [1.259, 6.541, 0.257], [3.777, 2.18, 0.257], [5.036, 4.361, 0.257], [0.0, 0.0, 0.257], [-1.259, 2.18, 0.257], [0.0, 4.361, 1.799], [-1.259, 6.541, 1.799], [1.259, 2.18, 1.799], [2.518, 4.361, 1.799], [1.259, 6.541, 1.799], [3.777, 2.18, 1.799], [5.036, 4.361, 1.799], [0.0, 0.0, 1.799], [-1.259, 2.18, 1.799], [1.259, 5.088, 2.313], [3.777, 0.727, 2.313], [2.518, 2.907, 2.313], [3.777, 5.088, 2.313], [6.294, 0.727, 2.313], [5.036, 2.907, 2.313], [-1.259, 5.088, 2.313], [1.259, 0.727, 2.313], [0.0, 2.907, 2.313], [1.261, 5.09, 3.856], [3.778, 0.728, 3.857], [2.517, 2.906, 3.854], [3.775, 5.088, 3.856], [6.293, 0.727, 3.857], [5.035, 2.907, 3.855], [-1.259, 5.088, 3.856], [1.259, 0.729, 3.854], [0.001, 2.906, 3.854], [3.773, 3.632, 4.365], [1.26, 3.636, 4.364], [-1.258, 3.633, 4.365], [2.517, 1.452, 4.37], [0.002, 5.817, 4.368], [2.517, 5.816, 4.372], [-2.519, 5.819, 4.366], [-0.001, 1.454, 4.368], [5.036, 1.455, 4.372], [3.773, 3.632, 5.91], [-1.258, 3.633, 5.905], [1.26, 3.635, 5.909], [-2.518, 5.818, 5.908], [2.516, 1.451, 5.919], [0.002, 5.818, 5.916], [0.0, 1.456, 5.913], [2.518, 5.817, 5.924], [5.038, 1.456, 5.924], [5.03, 4.364, 6.403], [7.55, 0.005, 6.424], [-1.255, 6.537, 6.434], [1.258, 2.186, 6.417], [3.769, 2.177, 6.422], [0.0, 4.36, 6.412], [-1.252, 2.182, 6.426], [2.519, 4.359, 6.422], [5.04, 0.007, 6.43], [5.029, 4.346, 7.928], [0.006, 0.014, 7.987], [0.006, 4.364, 7.948], [-1.262, 6.544, 8.003], [3.773, 2.188, 8.007], [6.291, 2.19, 7.998], [1.272, 2.179, 7.998], [5.038, 0.009, 8.016], [2.518, 4.358, 8.023], [5.024, 2.921, 8.458], [1.266, 0.722, 8.484], [2.518, 2.907, 8.42], [3.795, 5.101, 8.467], [-1.271, 5.058, 8.456], [1.248, 5.078, 8.466], [3.769, 0.729, 8.499], [0.013, 2.922, 8.477], [6.31, 0.748, 8.526], [-1.322, 4.847, 9.931], [4.185, 4.931, 10.419], [1.747, 6.008, 10.491], [3.451, 1.03, 10.503], [0.402, 3.711, 10.416], [0.76, 1.089, 10.653], [5.568, 2.624, 10.633], [2.681, 3.232, 11.684], [-1.098, 5.418, 11.863], [1.218, 5.015, 13.232], [3.648, 5.966, 13.23], [4.963, 3.627, 13.257], [1.888, 1.089, 13.299], [-0.157, 2.69, 13.259], [4.587, 1.051, 13.274], [-1.074, 5.447, 14.652], [2.705, 3.263, 14.638], [1.787, 6.022, 16.018], [3.522, 1.089, 16.056], [0.428, 3.672, 16.018], [0.839, 1.087, 16.074], [4.19, 5.06, 16.052], [5.532, 2.734, 16.055], [-1.057, 5.448, 17.451], [2.708, 3.275, 17.448], [5.008, 3.662, 18.852], [1.22, 5.048, 18.872], [3.663, 5.982, 18.851], [4.581, 1.093, 18.85], [1.897, 1.094, 18.842], [-0.138, 2.701, 18.852], [-1.07, 5.465, 20.251], [2.717, 3.267, 20.254]]}}], "notes_on_the_results": {"notes": ["the search could add or remove atoms at the chemical potentials given, as if from a reservoir, and the interface energy includes what that gained; had the two crystals been their only source, with pure elements left over, the same cells would give 3.69 J/m², or less if those elements reacted in turn"]}, "run_times": ["structure search with the learned potential PET-MAD (209 atoms): 1,410 s on 16 vCPUs (AMD EPYC).", "r²SCAN relaxation in our DFT code (209 atoms): 349 s on 16 vCPUs (AMD EPYC).", "r²SCAN single point in our DFT code (209 atoms): 718 s on 16 vCPUs (AMD EPYC)."]}